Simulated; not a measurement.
{"formula": "Ag2GeTeS2", "space_group": "Imm2", "property": "point defect", "of": {"defect": "interstitial H"}, "method": {"name": "r²SCAN+rVV10 supercell at one k-point, searched from several starting structures in PBEsol, corrected for its size, and set against HSE06's band edges", "program": "VASP 6.6.1, with our DFT code for the band edges and the permittivity, and pydefect 0.10.1 for the correction", "known_error": "Hydrogen's levels were 0.07 eV from measured ones on average in eight semiconductors; formation energies were 0.5 eV off for Schottky and Frenkel pairs, nearly all in halides, and a like calculation of neutral oxygen vacancies was 0.8 eV off."}, "notes": ["H₂ is taken as no richer than at 1000 K and 1 bar, and all else is at 0 K. Steam and hydrogen's other gaseous compounds are counted only as solids at 0 K, so in a crystal that hydrogen reduces easily the true formation energy is higher.", "Only its likeliest places were calculated, so a lower one may have been missed. Only the nearest neighbours are listed, so longer bonds may be left out.", "The remaining notes are on the crystal's structure and ground state.", "r²SCAN+rVV10 puts Cu's and Ag's filled d levels too high, so such a compound's gap is typically 0.6 to 1.1 eV too narrow, and can close."], "caution": "Some of these results are doubtful; see the notes after them.", "values": {"host_band_gap_eV": 0.98, "stable_charges": [1, -1], "transition_levels": [{"charges": "+1/-1", "above_valence_band_eV": 0.82, "below_conduction_band_eV": 0.17}], "formation_energy_with_fermi_level_at_valence_band_top_eV": {"+1": 0.71, "-1": 2.35}, "formation_energy_with_fermi_level_in_mid_gap_eV": 1.21, "growth_for_these_energies": {"favours_the_defect": "most", "chemical_potentials_from_elements_at_0_K_eV": {"H": -0.71}, "in_equilibrium_with": ["H₂ gas at 1000 K and 1 bar"]}}, "structure": {"cell": {"a": 4.113, "b": 11.938, "c": 6.065}, "sites": [["Ag", "4d", 0, 0.3204, 0], ["Ge", "2a", 0, 0, 0.0779], ["Te", "2b", 0, 0.5, 0.3006], ["S", "4d", 0, 0.1577, 0.2643]], "relaxed_in": "r²SCAN+rVV10", "starting_structure": "a calculated one, made by putting other elements into a structure from the Materials Project or the Crystallography Open Database and relaxing it with the learned potential PET-OMat"}, "ground_state": {"method": "r²SCAN+rVV10", "program": "our DFT code", "energy_above_hull_meV_per_atom": 37, "magnetic_order": "none"}, "notes_on_the_results": {"notes": ["Charges from +1 to −1 were calculated, in a supercell of 48 atoms whose images lie 10.2 Å apart. There, at one mean-value k-point, away from Γ, VASP relaxed 13 defect structures with PBEsol, and then, with r²SCAN+rVV10, the best at each charge that the defect held. A relaxation stops, often at its first step in the second functional, once it is predicted to gain under 4 meV more in the first or 8 meV in the second, and that gain is counted. One that runs out of steps may have up to 50 meV left. The size correction (after Kumagai and Oba) uses a static permittivity of 9.9 to 12.3 by axis, from our DFT code's perturbation theory with r²SCAN. That functional gives this crystal a direct gap of only 0.42 eV, so the permittivity is a rough one, from a coarse k-mesh that avoids the points of high symmetry.", "Aligned by the mean electrostatic potential, HSE06's valence-band top lies 0.39 eV below r²SCAN+rVV10's, and its conduction-band bottom 0.20 eV above r²SCAN+rVV10's, whose gap is 0.39 eV with the supercell's settings. These values leave out spin–orbit coupling, which hardly changes the ground state's gap. Unless it is said below, a deep level stays put while those edges move, so its depth changes by that edge's shift.", "The level (+1/−1) takes more than one electron at once (negative U), and there the charge 0 lies 0.15 eV higher by a hydrogen-like estimate.", "At a charge of +1, it has 1 S at 1.37 Å, and one Ag atom has moved 0.9 Å away from it. At a charge of −1, it has 1 Ge at 1.56 Å, and one Ge atom has moved 0.9 Å towards it."]}, "run_times": {"this_property": ["Our DFT code, r²SCAN single point, 2 runs (6 atoms): 9 s (64 k-points) and 15 s (240 k-points) on 4 vCPUs (AMD EPYC).", "Our DFT code, r²SCAN single point with band energies, 2 runs (6 atoms, 144 k-points): 9 s (bands at 4 k-points) and 29 s (bands at 162 k-points) on 4 vCPUs (AMD EPYC).", "Our DFT code, HSE06 single point with band energies (6 atoms, 135 k-points, bands at 1 k-point): 70 s on 16 vCPUs (AMD EPYC).", "Our DFT code, HSE06 single point (6 atoms, 135 k-points): 60 s on 16 vCPUs (AMD EPYC).", "Our DFT code, r²SCAN single point with band energies (6 atoms, 135 k-points, bands at 4 k-points): 11 s on 4 vCPUs (Intel Xeon 6975P-C).", "Our DFT code, r²SCAN DFPT permittivity and Born charges with their ground state (6 atoms, 48 k-points): 1.7 min on 4 vCPUs (AMD EPYC).", "Our DFT code, r²SCAN DFPT Γ-point phonons with their ground state (6 atoms, 48 k-points): 5.9 min on 4 vCPUs (AMD EPYC 9R45).", "pydefect, finite-size charge corrections, 18 runs: 2 to 4 s each on 4 vCPUs, summing to 42 s.", "Its runs, timed or not, include those on the perfect crystal, and any on an element, but not those behind its hull of competing phases."]}}